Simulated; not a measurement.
{"formula": "Cd6SnO8", "space_group": "Fm-3m", "property": "band gap", "method": {"name": "HSE06, without phonons or spin–orbit coupling, but for the values that name the coupling", "program": "dft", "known_error": "In our tests on 31 oxides and halides of Zn, Cd, Ga, In, Ge, Sn or Sb, HSE06's gap was nearly always narrower than the measured one, by 0.55 eV on average."}, "notes": ["The change that spin–orbit coupling makes to the gap is from HSE06 made self-consistent with it."], "structure": {"cell": {"a": 9.37}, "sites": [["Cd", "24d", 0, 0.25, 0.25], ["Sn", "4a", 0, 0, 0], ["O", "8c", 0.25, 0.25, 0.25], ["O", "24e", 0.2224, 0, 0]], "relaxed_in": "r²SCAN", "starting_structure": "a calculated one from the Open Quantum Materials Database"}, "values": {"band_gap_eV": 1.44, "gap_type": "direct", "valence_top_at": "Γ", "conduction_bottom_at": "Γ", "least_direct_gap_eV": 1.44, "band_gap_with_spin_orbit_eV": 1.43, "least_direct_gap_with_spin_orbit_eV": 1.43}, "ground_state": {"method": "r²SCAN", "program": "dft", "energy_above_hull_meV_per_atom": 15, "band_gap_eV": 0.57, "band_gap_with_spin_orbit_eV": 0.55, "magnetic_order": "none"}, "run_times": {"this_property": ["HSE06 single point, 2 runs (15 atoms): 4 s (16 k-points) and 11 s (4×4×4 k-mesh) on 16 vCPUs.", "HSE06+SOC single point (15 atoms, 16 k-points): 31 s on 16 vCPUs (AMD EPYC).", "Together these used 12 vCPU-minutes."]}}